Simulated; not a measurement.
{"formula": "KHfS2F", "space_group": "P2_1/m", "property": "relaxed structure and formation energy", "method": {"name": "r²SCAN", "program": "dft", "known_error": "On compounds other than oxides and halides in our tests, it missed measured formation enthalpies by 0.06 eV per atom and volumes by 1.6% on average. Its competing phases and elements may have used any of our builds. Put on one zero, their energies agreed within 0.13 meV per atom in nine of ten, but about one magnetic run in fifty ended in another state."}, "notes": ["A learned potential took the relaxation's first steps, and DFT finished it. No distortion of lower symmetry was looked for, except any that an order of spins or orbitals brings, so the crystal may be unstable against one.", "The values with spin–orbit coupling rest on a further run, with no atom moved. All the others leave it out.", "The hull is built from a list of measured and predicted phases of these elements, in the same method. Most of those were relaxed by a learned potential and then loosely by DFT, which in a few left the potential's cell as it was.", "In our tests the cohesive energies of 22 transition metals missed by 0.4 eV per atom on average, and a compound carries its elements' errors in proportion.", "A label such as S1 counts that element's sites, in the structure's order.", "The formation energy is relative to bcc K, hcp Hf, orthorhombic S₈ and F₂ molecules.", "Our list of phases has no other structure of this formula, so none was compared.", "The gap in r²SCAN is typically 20 to 30% too narrow, by our tests."], "values": {"formation_energy_eV_per_atom": -2.402, "energy_above_hull_meV_per_atom": 0, "cohesive_energy_eV_per_atom": 5.2, "band_gap_eV": 2.19, "gap_is_direct": true, "least_direct_gap_eV": 2.19, "density_g_per_cm3": 4.35, "volume_Å3_per_atom": 22.95, "magnetic_order": "none", "formation_energy_with_spin_orbit_eV_per_atom": -2.4, "band_gap_with_spin_orbit_eV": 2.19, "least_direct_gap_with_spin_orbit_eV": 2.19, "dimensions_of_bonding": 3, "is_polar": false, "nearest_neighbours_Å": {"Hf–F": 1.98, "Hf–S": 2.5, "K–F": 2.6}, "neighbours": {"K": "2 F at 2.60 Å (91° apart) and 5 S (2 at 3.28, 2 at 3.29 and 1 at 3.31 Å)", "Hf": "1 F at 1.98 Å and 5 S (2 at 2.50, 1 at 2.60 and 2 at 2.61 Å) [HfFS₅ octahedron, angles 85 to 96°]", "S1": "2 Hf at 2.50 Å (96° apart) and 3 K (2 at 3.28 and 1 at 3.31 Å)", "S2": "3 Hf (1 at 2.60 and 2 at 2.61 Å) and 2 K at 3.29 Å", "F": "1 Hf at 1.98 Å and 2 K at 2.60 Å"}, "shortest_distances_of_other_pairs_Å": {"K–K": 3.7, "Hf–Hf": 3.7}, "lowest_mixture_of_other_formulas": [{"formula": "K2Hf3S7", "space_group": "P-1", "share_of_atoms": 0.533, "formation_energy_eV_per_atom": -1.81, "structure_is_from": "our own calculations"}, {"formula": "K2HfS2F2", "space_group": "C2/m", "share_of_atoms": 0.311, "formation_energy_eV_per_atom": -2.633, "structure_is_from": "our own calculations"}, {"formula": "KHfF5", "space_group": "P-1", "share_of_atoms": 0.156, "formation_energy_eV_per_atom": -3.863, "structure_is_by_analogy": true}], "energy_above_that_mixture_meV_per_atom": -16}, "structure": {"cell": {"a": 7.565, "b": 3.702, "c": 8.61, "beta": 107.87}, "sites": [["K", "2e", 0.203, 0.25, 0.3039], ["Hf", "2e", 0.3259, 0.25, 0.8231], ["S", "2e", 0.657, 0.25, 0.3662], ["S", "2e", 0.6822, 0.25, 0.9657], ["F", "2e", 0.0506, 0.25, 0.7591]], "relaxed_in": "r²SCAN", "before_relaxation": {"source": "a guess, made by putting other elements into another crystal's structure, and relaxing or resizing it with learned potentials", "space_group": "P2_1/m", "cell": {"a": 7.576, "b": 3.698, "c": 8.575, "beta": 107.67}, "sites": [["K", "2e", 0.2035, 0.25, 0.3044], ["Hf", "2e", 0.3246, 0.25, 0.8227], ["S", "2e", 0.6579, 0.25, 0.3678], ["S", "2e", 0.6797, 0.25, 0.9643], ["F", "2e", 0.0494, 0.25, 0.7626]]}}, "notes_on_the_results": {"notes": ["Through its 5 S and 1 F, Hf shares edges with 4 Hf. That count leaves out K.", "The relaxed crystal is itself among the listed phases, one built by analogy with a form of KZrS₂F.", "No moments survive from a start with parallel spins.", "The band gap is direct, at Γ."]}, "run_times": {"relaxation_and_ground_state": ["The learned potential PET-MAD, first guess at the structure, which DFT may not use (10 atoms): 11 s on 4 vCPUs (AMD EPYC).", "r²SCAN single point, 3 runs (10 atoms): from 15 s (30 k-points) to 31 s (168 k-points) on 4 vCPUs (Intel Xeon), summing to 63 s.", "r²SCAN relaxation (10 atoms, 36 k-points, 7 steps): 23 s on 4 vCPUs (Intel Xeon).", "r²SCAN single point with band energies (10 atoms, 36 k-points, bands at 108 k-points): 12 s on 16 vCPUs (Intel Xeon).", "r²SCAN single point with band energies (10 atoms, 36 k-points, bands at 22 k-points): 21 s on 4 vCPUs (Intel Xeon).", "r²SCAN+SOC single point with band energies (10 atoms, 30 k-points, bands at 12 k-points): 9 s on 16 vCPUs (Intel Xeon).", "Together these used 13 vCPU-minutes."]}}